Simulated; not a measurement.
{"formula": "Ac3Al2RhO9", "space_group": "P-3m1", "property": "effective masses", "method": {"name": "r²SCAN without spin–orbit coupling or phonons, as the bare bands' conductivity masses, averaged over each edge's carriers at 300 K", "program": "The DFT code and BoltzTraP2 26.3.1"}, "notes": ["A carrier's mass is the harmonic mean over directions.", "The distance to the next band is the least at one k-point, among the states within 0.1 eV of the edge.", "Coordinates of k are in the reciprocal axes of the conventional cell.", "The remaining notes are on the crystal's structure and ground state.", "In our tests on compounds of Rh, Ir, Pd, Pt or Au with oxygen or a halogen, the gap in r²SCAN was typically 30 to 50% narrower than HSE06's, which may itself be too wide."], "caution": "Some of these results are doubtful; see the notes after them.", "values": {"electron_mass_mₑ": 1.3, "electron_masses_by_direction_mₑ": {"in the ab plane": 1.1, "along c": 2.0}, "electron_density_of_states_mass_mₑ": 2.7, "effective_density_of_conduction_states_at_300_K_per_cm3": 1.1e+20, "conduction_bottom_at": "L", "distance_to_the_next_conduction_band_eV": 0.57, "hole_mass_mₑ": 3.1, "hole_masses_by_direction_mₑ": {"in the ab plane": 3.1, "along c": 3.3}, "hole_density_of_states_mass_mₑ": 11, "effective_density_of_valence_states_at_300_K_per_cm3": 9.3e+20, "valence_top_at": "near k = (0.22, 0.22, 0.5)", "distance_to_the_next_valence_band_eV": 0.0}, "structure": {"cell": {"a": 5.517, "c": 6.782}, "sites": [["Al", "2d", "1/3", "2/3", 0.3425], ["Rh", "1a", 0, 0, 0], ["Ac", "1b", 0, 0, 0.5], ["Ac", "2d", "1/3", "2/3", 0.8371], ["O", "3f", 0.5, 0, 0.5], ["O", "6i", 0.1723, 0.8277, 0.1756]], "relaxed_in": "r²SCAN", "starting_structure": "a calculated one from the Alexandria database"}, "ground_state": {"method": "r²SCAN", "program": "dft", "energy_above_hull_meV_per_atom": 3, "magnetic_order": "none"}, "notes_on_the_results": {"notes": ["The gap of these bands, 2.17 eV, is well under HSE06's with spin–orbit coupling, 3.66, but HSE06 can overstate the gaps of such compounds, so either may be the nearer."], "on_the_method": {"known_error": "We have no test on bands as narrow as its holes', whose masses depend strongly on the functional, and whose real carriers often hop as small polarons."}}, "run_times": {"this_property": ["r²SCAN single point with band energies, 3 runs (15 atoms, 4×4×4 k-mesh): from 9 s (bands at 1 k-point) to 30 s (bands at 38 k-points) on 4 vCPUs (Intel Xeon), summing to 65 s.", "r²SCAN single point with band energies, 4 runs (15 atoms, 4×4×4 k-mesh): from 19 s (bands at 221 k-points) to 31 s (bands at 320 k-points) on 16 vCPUs (Intel Xeon), summing to 1.7 min.", "BoltzTraP2, band interpolation and Boltzmann transport (15 atoms, 5 bands, 563 irreducible k-points): 19 s on 4 vCPUs (Intel Xeon).", "Together these used 33 vCPU-minutes."]}}